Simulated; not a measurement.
{"formula": "La3Co2", "space_group": "R-3c", "property": "Bader charges", "method": {"name": "r²SCAN, with Bader's analysis of the density", "program": "our DFT code", "known_error": "In our tests on over 100 crystals, our DFT code's and VASP's mean charges of an element differed by 0.01 e in the median, and by about 0.3 e at most, in perchlorates, where our DFT code's match a calculation with all the electrons."}, "notes": ["A Bader charge is not an oxidation state: in a salt it's usually smaller, and in an alloy it also counts how the atoms share the space.", "Our own script averages the atoms' charges, and gives any maximum of the density on a bond between two like atoms of a non-metal or metalloid to those atoms.", "Electrons between the atoms, as in an electride, count as an atom's unless the density has a maximum there.", "The remaining notes are on the crystal's structure and ground state.", "r²SCAN puts the magnetic metals Cr, Fe and Co too low in energy beside many of their compounds, so one that has been made can seem unstable, most of all where that element is among its competing phases."], "values": {"mean_charges_e": {"La": 0.89, "Co": -1.34}, "mean_basin_volumes_Å3": {"La": 28.7, "Co": 23.9}}, "structure": {"cell": {"a": 6.981, "c": 19.029}, "sites": [["La", "18e", 0.3321, 0, 0.25], ["Co", "12c", 0, 0, 0.1771]], "relaxed_in": "r²SCAN", "starting_structure": "a calculated one from the Open Quantum Materials Database"}, "ground_state": {"method": "r²SCAN", "program": "our DFT code", "energy_above_hull_meV_per_atom": 153, "magnetic_order": "none"}, "notes_on_the_results": {"notes": ["The remaining notes are on the crystal's structure and ground state.", "Another structure of this formula, one built by analogy in space group Pnnm, lies 43 meV per atom below the crystal."]}, "run_times": {"this_property": ["Our DFT code, r²SCAN single point with Bader charges (10 atoms, 7×7×7 k-mesh): 50 s on 4 vCPUs (Intel Xeon)."]}}